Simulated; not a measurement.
{"formula": "BaAg2As2", "space_group": "I4/mmm", "property": "phonon-limited electrical resistivity", "method": {"name": "An attempt at harmonic phonons and their coupling to the electrons by linear response in r²SCAN, without spin–orbit coupling", "program": "dft", "known_error": "In our tests, several metals that have been made had an imaginary phonon in PBEsol, and of the 48 that didn't, three had one in r²SCAN."}, "values": {"resistivity_300K_microohm_cm": null}, "structure": {"cell": {"a": 4.574, "c": 11.255}, "sites": [["Ba", "2a", 0, 0, 0], ["Ag", "4d", 0, 0.5, 0.25], ["As", "4e", 0, 0, 0.3844]], "relaxed_in": "r²SCAN", "starting_structure": "a measured one from the Crystallography Open Database"}, "ground_state": {"method": "r²SCAN", "program": "dft", "energy_above_hull_meV_per_atom": 17, "magnetic_order": "none"}, "notes_on_the_results": {"notes": ["No value is given. In r²SCAN it has an imaginary harmonic phonon, of 4.0i meV at Γ. The crystal may distort, or be held by its atoms' own motion, or the functional may be wrong. A mode this small can also come from too few k-points. Over the two modes of that frequency, Ag has 51% of the atoms' mean square displacement and As 49%. That displacement is 100% in the plane of a and b. Of the mean square motion between Ag and its nearest neighbours (As), nearly all is across the bonds."]}, "run_times": {"this_property": ["r²SCAN single point, 2 runs (5 atoms): 3 s (75 k-points) and 9 s (864 k-points) on 4 vCPUs (AMD EPYC).", "r²SCAN relaxation (5 atoms, 400 k-points, 2 steps): 7 s on 4 vCPUs (AMD EPYC).", "r²SCAN DFPT electron–phonon coupling with its ground state, Boltzmann resistivity and Eliashberg equations, stopped early after an imaginary phonon (5 atoms, 243 k-points, 9-point q-mesh): 31 s on 16 vCPUs (AMD EPYC).", "Together these used 9.5 vCPU-minutes."]}}